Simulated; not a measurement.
{"formula": "Sc8GaC4", "space_group": "I4/m", "property": "electric field gradients and quadrupole couplings", "method": {"name": "r²SCAN", "program": "dft", "known_error": "In our tests on 74 crystals, none a known magnet or with a U, 83 quadrupole couplings lay typically 10% from the measured ones, but small ones can be far off, and in four salts with nearly degenerate d orbitals Fe's Mössbauer splittings were mostly 1.6 to 3 times too large."}, "notes": ["The gradients are for atoms at rest. Vzz is the tensor's principal value of largest size. A coupling is the size of eQVzz/h, for the isotope's tabulated quadrupole moment Q (Stone, IAEA, INDC(NDS)-0833, 2021). A site's number counts its element's sites in the structure's order.", "The gradients are those of the magnetic state, whose order, uneven filling of the orbitals or slight distortion can give a site a gradient or an asymmetry that the structure's symmetry forbids. Where it makes a site's atoms differ, the largest is given. An NQR line leaves out the hyperfine field of that order, which would split it."], "caution": "Some of these results are doubtful; see the notes after them.", "values": {"sites": {"Sc1": {"Vzz_1e21_V_per_m2": 7.64, "asymmetry": 0.94, "isotope": "45Sc", "quadrupole_coupling_size_MHz": 40.6, "highest_NQR_line_MHz": 7.88}, "Sc2": {"Vzz_1e21_V_per_m2": 0.64, "asymmetry": 0.63, "isotope": "45Sc", "quadrupole_coupling_size_MHz": 3.41, "highest_NQR_line_MHz": 0.699}, "Ga": {"Vzz_1e21_V_per_m2": 4.89, "asymmetry": 0.0, "Vzz_axis": "along c (towards a neighbouring Ga)", "isotope": "69Ga", "quadrupole_coupling_size_MHz": 20.2, "highest_NQR_line_MHz": 10.1}, "C": {"Vzz_1e21_V_per_m2": 0.81, "asymmetry": 0.23}}}, "structure": {"cell": {"a": 11.43, "c": 3.392}, "sites": [["Sc", "8h", 0.0442, 0.3411, 0], ["Sc", "8h", 0.3132, 0.3522, 0], ["Ga", "2a", 0, 0, 0], ["C", "8h", 0.1533, 0.6759, 0]], "relaxed_in": "r²SCAN", "starting_structure": "a calculated one from the Alexandria database"}, "ground_state": {"method": "r²SCAN", "program": "dft", "energy_above_hull_meV_per_atom": 110, "magnetic_order": "ferromagnetic"}, "notes_on_the_results": {"notes": ["At Ga, a coarser mesh of k-points changes the gradient by 7%.", "By Löwdin's projections, Ga's p orbital along the axis of Vzz holds 0.76 electrons, and the two across it 1.02 each on average. These counts move charge from anions to cations, so they compare only between sites with like neighbours, and to about 0.03 electron. In our tests such counts followed large changes of a gradient, but not always those of about 10%.", "At Sc1, Sc2 and C, a coarser mesh of k-points may change the gradient by up to a quarter, or by 0.04 × 10²¹ V/m² where it is small.", "Where the asymmetry is near 1, Vzz's sign and axis say little.", "The remaining notes are on the crystal's structure and ground state.", "DFT often gives a metal weak moments that the real one lacks, so this one's may not be real."]}, "run_times": {"this_property": ["r²SCAN single point with electric field gradients, 2 runs (13 atoms, spin-polarised): 33 s (1,029 k-points) and 41 s (540 k-points) on 16 vCPUs.", "r²SCAN single point (13 atoms, 540 k-points, spin-polarised): 50 s on 16 vCPUs (Intel Xeon).", "Together these used 33 vCPU-minutes."]}}